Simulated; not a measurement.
{"formula": "La4CoGa12", "space_group": "Im-3m", "property": "orbital make-up of the electronic states", "method": {"name": "r²SCAN, with Löwdin's projections of the states", "program": "our DFT code", "known_error": "In our tests on 61 crystals, our DFT code and VASP agreed within 0.05 eV on a centre and 1 point on a share nine times in ten, but another choice of orbitals often changes a share by 10 to 60% of itself, and typically moves a centre by 0.1 eV, or by 0.3 for an early metal's d and 0.7 for a metal's p."}, "notes": ["Our DFT code projects the states on free atoms' orbitals, made orthogonal by Löwdin's method, and our own script averages over energy, so counts and shares are approximate.", "A shell's centre is the mean energy of the middle 80% of its filled states, over all its element's atoms, and its marks are the means around their 10% and 90% points. Its count includes its share of the bonds, so a formally empty shell has one too.", "Energies are from the Fermi level, and states are counted down to −12 eV, or −17 for La 5d, Ga 4s and Ga 4p. A shell may have gaps between its marks, so its centre is a mean and needn't be a level. Weight in a distant band can pull a mark far out, and the centre too.", "Densities of states are of both spins, and are converged to about 5%, except beside narrow peaks and in dips. Those at the Fermi level are averaged over about 0.1 eV, so beside a steep edge they take in its tail.", "The rest of the states lies in shells that aren't named, such as most elements' outer s, or in no orbital, as between the atoms. Most metals' empty p shells aren't projected on, so their neighbours' counts and shares take in part of that weight.", "The d shell of La is wide enough to take in part of the neighbours' states, so its weight in the filled states and at the Fermi level can be too high.", "The f shell of La is empty in the free atom, so its count is mixed in from other states, and its weight in the filled states and at the Fermi level depends much on the projection.", "The remaining notes are on the crystal's structure and ground state.", "r²SCAN puts the magnetic metals Cr, Fe and Co too low in energy beside many of their compounds, so one that has been made can seem unstable, most of all where that element is among its competing phases."], "caution": "The crystal's structure or ground state is in some doubt; see the notes after the results.", "values": {"filled_shells": {"La 5d": {"electrons_per_atom": 2.5, "centre_eV": -2.47, "lower_mark_eV": -6.5, "upper_mark_eV": -0.5}, "La 4f": {"electrons_per_atom": 0.2, "centre_eV": -1.44, "lower_mark_eV": -4.7, "upper_mark_eV": -0.2}, "Co 3d": {"electrons_per_atom": 7.9, "centre_eV": -1.49, "lower_mark_eV": -2.6, "upper_mark_eV": -0.4}, "Ga 4s": {"electrons_per_atom": 1.1, "centre_eV": -5.79, "lower_mark_eV": -8.6, "upper_mark_eV": -2.8}, "Ga 4p": {"electrons_per_atom": 1.9, "centre_eV": -2.85, "lower_mark_eV": -9.8, "upper_mark_eV": -0.6}}, "states_at_the_fermi_level_per_eV_per_atom": 0.41, "mean_states_per_eV_per_atom_in_ranges_from_the_fermi_level": {"−1.5 to 0 eV": 0.73, "−0.3 to 0 eV": 0.57, "0 to 0.3 eV": 0.32, "0 to 1.5 eV": 0.41}, "shares_at_the_fermi_level_percent": {"Ga 4p": 40, "La 5d": 22, "Co 3d": 20, "Ga 4s": 10, "La 4f": 6, "the rest": 3}, "states_at_the_fermi_level_per_eV_per_atom_of_its_element": {"La 5d": 0.38, "La 4f": 0.098, "Co 3d": 1.37, "Ga 4s": 0.057, "Ga 4p": 0.23}}, "structure": {"cell": {"a": 8.853}, "sites": [["La", "8c", 0.25, 0.25, 0.25], ["Co", "2a", 0, 0, 0], ["Ga", "12d", 0.25, 0, 0.5], ["Ga", "12e", 0.2848, 0, 0]], "relaxed_in": "r²SCAN", "starting_structure": "a guess, made by putting other elements into a known structure and scaling its cell"}, "ground_state": {"method": "r²SCAN", "program": "our DFT code", "energy_above_hull_meV_per_atom": 130, "magnetic_order": "antiferromagnetic", "kind_of_order_is_decided_in_this_method": false}, "notes_on_the_results": {"notes": ["Within 1.5 eV of the Fermi level the density of states, per eV and atom and averaged over about 0.1 eV, is highest (1.11) at −1.30 eV. It stays above half of that from −2.18 to −0.83 eV, which reaches beyond those 1.5 eV. Within 1.5 eV of the Fermi level it is lowest (0.28) at +0.20 eV.", "The remaining notes are on the crystal's structure and ground state.", "The magnetic order is undecided, since the lowest states are too close to rank with confidence. Only some starts reach its moments, and DFT often gives such a metal moments that the real one lacks, so this one's may not be real."]}, "run_times": {"this_property": ["Our DFT code, r²SCAN single point with density of states (34 atoms, 75 k-points, 486-point k-mesh for the density of states, spin-polarised): 12 min on 16 vCPUs (Intel Xeon)."]}}